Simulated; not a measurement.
{"formula": "LiBrO4·H2O", "space_group": "C2/c", "property": "band gap under pressure", "method": {"name": "r²SCAN, from cells of slightly less and more volume with the shape and atoms relaxed, at 0 K", "program": "dft", "known_error": "In our tests of r²SCAN on nine mostly stiff crystals without moments, the gap's dE/d ln V was on average 1.0 eV from the measured one and its dE/dP 7 meV per GPa, though a soft crystal's error per GPa can be many times that."}, "notes": ["The remaining notes are on the crystal's structure and ground state.", "The gap in r²SCAN is typically 20 to 30% too narrow, by our tests."], "caution": "Some of these results are doubtful; see the notes after them.", "structure": {"cell": {"a": 14.497, "b": 5.511, "c": 10.567, "beta": 111.68}, "sites": [["Li", "4c", 0.25, 0.25, 0], ["Li", "4e", 0, 0.5739, 0.25], ["H", "8f", 0.096, 0.4417, 1.0119], ["H", "8f", 0.1413, 0.3743, 0.441], ["Br", "8f", 0.1312, 0.058, 0.2123], ["O", "8f", 0.0634, 0.179, 0.6521], ["O", "8f", 0.0645, 0.3008, 0.158], ["O", "8f", 0.1209, 0.4572, 0.9386], ["O", "8f", 0.1715, 0.0557, 0.3779], ["O", "8f", 0.2239, 0.0621, 0.1619]], "relaxed_in": "r²SCAN", "starting_structure": "a measured one from the Crystallography Open Database"}, "values": {"gap_slope_with_pressure_meV_per_GPa": 20.3, "gap_slope_with_log_volume_eV": -0.56, "least_direct_gap_slope_with_log_volume_eV": -0.64, "hydrostatic_bulk_modulus_GPa": 27.5}, "ground_state": {"method": "r²SCAN", "program": "dft", "energy_above_hull_meV_per_atom": 171, "band_gap_eV": 4.23, "magnetic_order": "none"}, "notes_on_the_results": {"notes": ["With 2% less and more volume (steps of 0.02 in ln V), and the shape and atoms relaxed, the pressure changes by +0.58 and −0.52 GPa, which is a bulk modulus of 27.5 GPa. Each 1% of volume changes a by 0.37%, b by 0.23% and c by 0.39%, and the angles too.", "The r²SCAN gap changes by +11 meV when squeezed and by −11 meV when stretched, so dE/d ln V is −0.56 eV and dE/dP is 20.3 meV per GPa.", "The least direct gap changes by +13 meV when squeezed and by −13 meV when stretched, so its dE/d ln V is −0.64 eV and its dE/dP is 23.3 meV per GPa.", "A slope of under 1 eV in the volume is within the method's error, so even its sign is unsure.", "The remaining notes are on the crystal's structure and ground state.", "Learned potentials relaxed some other structures of this formula and put them higher, and DFT didn't calculate them, so one may still be lower."]}, "run_times": {"this_property": ["r²SCAN relaxation in a fixed cell, 7 runs (36 atoms, 108 k-points): from 8 s (1 step) to 41 s (6 steps) on 16 vCPUs, summing to 3.2 min.", "r²SCAN single point with band energies, 3 runs (36 atoms, 30 k-points, bands at 42 k-points): 12 to 14 s each on 16 vCPUs (Intel Xeon), summing to 39 s.", "Together these used 62 vCPU-minutes."]}}